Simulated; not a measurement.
{"formula": "Sr3CaIrO6", "space_group": "R-3c", "property": "lattice thermal conductivity", "of": {"temperature_K": 300}, "method": {"name": "the phonons' Boltzmann equation with three-phonon, four-phonon and isotope scattering but none by spins, and wave-like tunnelling between branches, on forces from r²SCAN", "program": "The DFT code, phono3py 4.13 and FourPhonon 1.3, with our own scripts for the force constants", "known_error": "Our test against measurement left out runs that failed such a check."}, "notes": ["The crystal is taken as perfectly ordered, and any mixing of its elements on one kind of site, as in a solid solution, would usually lower the conductivity, and greatly if their masses differ widely.", "Wavevectors q are in the reciprocal axes of the conventional cell.", "The values leave out spin–orbit coupling.", "The remaining notes are on the crystal's structure and ground state.", "The magnetic orders were compared without spin–orbit coupling, which is strong on Ir, and can change which is lowest.", "r²SCAN can choose the wrong magnetic order, or give one to a crystal that really has none."], "caution": "Some of these results are doubtful; see the notes after them.", "structure": {"cell": {"a": 9.743, "c": 11.459}, "sites": [["Sr", "18e", 0.3639, 0, 0.25], ["Ca", "6a", 0, 0, 0.25], ["Ir", "6b", 0, 0, 0], ["O", "36f", 0.0239, 0.1798, 0.3946]], "relaxed_in": "r²SCAN", "starting_structure": "a calculated one from the Materials Project"}, "values": {"conductivity_W_per_m_K": null}, "ground_state": {"method": "r²SCAN", "program": "dft", "energy_above_hull_meV_per_atom": 0, "magnetic_order": "ferromagnetic"}, "notes_on_the_results": {"notes": ["The conductivity isn't settled, since the fitted force constants miss the cubic forces by 36.3%, where the limit is 25%. That is a failure of the fit, which in a magnet or a metal can come of the electrons changing their state as the atoms move.", "The solution itself came to 4.22 W/(m K), as a mean over directions. That and the figures below may be far off, and count as no values. The force constants were fitted to the forces in 64 randomly displaced supercells, without the long-range forces of Born charges, for which the crystal's gap in r²SCAN is too narrow.", "By direction, the solution came to 3.72 W/(m K) in the plane of a and b, and 5.22 along c.", "The forces are those of the ferromagnetic state that was calculated, at 0 K. Its spins then have less symmetry than the crystal, so the fit averages the force constants over their domains, and misses the harmonic forces by 8.6%. Heat that the spins carry is left out, and so is their scattering of phonons. That scattering would lower the lattice's part, above all where the spins are disordered. In our test at 300 K, MnF₂, MnO and MnTe, and NiO and Fe₂O₃ with a U, came out at 0.7 to 1.4 times their measured conductivities, but Cr₂O₃ at 3.4 times.", "The heat capacity is 2.45 MJ/(m³ K). In displacements as large as classical thermal motion's, the cubic forces are 16% of the harmonic ones. The strongest bonds set that figure, which says little of a loosely held atom. Over all the modes, most of which carry little heat, the phonons' widths are on average 2.3% of their frequencies. Four-phonon collisions make 3% of the scattering of those that carry the heat.", "Half of the heat is carried by phonons below 67 cm⁻¹, and nine tenths below 167, in a spectrum that reaches 608. Half is carried by free paths of over 18 nm, in modes that hold 1.4% of the heat capacity. Half is carried by phonons that are faster than 2.8 km/s, and half by those that live longer than 5.7 ps. These medians follow whichever modes still carry the heat, so more scattering can raise them.", "By frequency, in steps of 50 cm⁻¹ from zero, the shares of the heat are 32, 42, 15, 3, 2 and 2%, with 4% above 300. By branch, counted from the lowest at each wavevector, the first 6 carry 18, 22, 26, 6, 6 and 1%, and the other 60 together 21%.", "These are the 8 modes with the largest shares of the heat on this mesh of 375 wavevectors, each with its number of equivalent wavevectors, its frequency, speed and lifetime, and their joint share: branch 3 at q = (1/5, 0, 0), ×6, 39 cm⁻¹, 4.9 km/s, 21 ps, 5.6%; branch 3 at q = (0, 0, 1/5), ×2, 34 cm⁻¹, 5.8 km/s, 39 ps, 3.5%; branch 2 at q = (1/5, 0, 0), ×6, 24 cm⁻¹, 3.1 km/s, 29 ps, 3.0%; branch 3 at q = (0, 1/5, 1/5), ×6, 52 cm⁻¹, 5.1 km/s, 13 ps, 3.0%; branch 3 at q = (1/5, 0, 1/5), ×6, 50 cm⁻¹, 5.0 km/s, 13 ps, 2.8%; branch 2 at q = (0, 1/5, 1/5), ×6, 31 cm⁻¹, 3.1 km/s, 23 ps, 2.0%; branch 2 at q = (1/5, 0, 1/5), ×6, 30 cm⁻¹, 3.2 km/s, 22 ps, 2.0%; branch 1 at q = (1/5, 0, 0), ×6, 17 cm⁻¹, 2.3 km/s, 29 ps, 1.7%. The modes nearest Γ also stand for the longer waves that the mesh misses, so their shares, and those of the lowest frequencies, depend on the mesh.", "It would be 3% higher without four-phonon scattering, the same with one isotope of each element, and the same by relaxation times, which treat every collision as resisting the flow. Tunnelling between modes gives 11% of it, or 0.46 W/(m K), which is left out of the shares of the heat above. Our own correction for the longest sound waves, which phono3py's mesh samples poorly, gives 11% of the conductivity. In grains of 100 nm, whose walls scatter every phonon, it is 3.31 W/(m K), or 78% as much. Of the heat in those grains, tunnelling aside, half is carried below 77 cm⁻¹ and nine tenths below 214, and the lowest three branches carry 57%. With the bulk crystal's tunnelling, the conductivity within such a grain is 2.91 W/(m K) along a, 2.91 along b and 4.10 along c. Tunnelling isn't calculated again for the mean values without four-phonon scattering, with one isotope of each element and in grains, but is held at 0.46 W/(m K).", "By the fitted force constants, the lowest optical mode at Γ is 109 cm⁻¹, moving the atoms mostly perpendicular to c, with 76% of its kinetic energy on Sr and 15% on Ca; and the lowest mode of the waves that double the cell, at q = (1/2, 0, 1/2), is 60 cm⁻¹, moving the atoms mostly perpendicular to c, with 47% of its kinetic energy on Sr, 30% on Ir and 16% on O.", "A separate calculation of its harmonic spectrum, by frozen waves, found no imaginary mode at its own wavevectors.", "The remaining notes are on the crystal's structure and ground state.", "A distortion to a lower symmetry strains the crystal by up to 0.8% and shifts atoms by up to 0.03 Å, which is averaged out in the structure that is given.", "Without a U, the gap in r²SCAN of a compound with moments on an open d shell can be several times too narrow."]}, "run_times": {"this_property": ["Drawing of randomly displaced supercells: 2 s on 4 vCPUs (Intel Xeon).", "r²SCAN single point, 68 runs (spin-polarised): from 91 s (66 atoms, 18 k-points) to 9.7 min (110 atoms, 36 k-points) on 16 vCPUs, summing to 4.5 h.", "phono3py and FourPhonon, phonon Boltzmann transport with three-phonon scattering and randomly sampled four-phonon processes, after a fit of force constants to given forces (22 atoms, 375 three-phonon q-points): 6.0 min on 16 vCPUs (AMD EPYC).", "Together these used 74 vCPU-hours."]}}